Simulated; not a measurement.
{"material": "amorphous Si₅₉Al₄₁ oxide", "nominal_atomic_percent": {"Al": 14.67, "O": 64.22, "Si": 21.11}, "how_its_cells_were_made": "The learned potential PET-MAD-S 1.6 cooled 6 melts of about 100 atoms (starting temperature 3700 to 4400 K) at 82 to 97 K/ps, with its pressure corrected to DFT's, to 45% of their starting temperature, and then to 300 K in a few ps. VASP, in r²SCAN+rVV10 without spin, then relaxed each glass's atoms and volume at 0 K. Springs kept the hot anions from pairing. So fast a quench leaves more disorder than a real glass has, and the composition may really crystallise or unmix.", "cells": 6, "density": {"method": "The volume that VASP's r²SCAN+rVV10 gave after the learned potential's quench.", "known_error": "It was 4% from the measured density (root mean square) in 45 oxide glasses and dense films.", "g_per_cm3": 2.41}, "thermal_conductivity": {"method": "Calculated by the harmonic theory of Allen and Feldman, in r²SCAN+rVV10 without spin, by our plane-wave PAW DFT code. That relaxed each cell's atoms again at its volume, to 0.003 eV/Å, and found its force constants by perturbation theory, at 500 eV and Γ. They were interpolated to 4×4×4 wavevectors, with the long-ranged forces of the Born charges. A mode's diffusivity sums its couplings to the others by the heat flux, and we gave that sum's delta function a Gaussian's standard deviation of 1.4 to 1.5 meV, which is four spacings of the lower half of the modes. The modes have Bose–Einstein statistics, and the structure is frozen at every temperature. Anharmonicity, the long free paths of sound waves, any electrons' heat and a film's interfaces are left out.", "known_error": "It usually reads low, and it failed its check on films. For about 55 bulk oxide glasses at room temperature, it gave a median 0.8 of the measured value, and 0.65 to 1.1 for eight in ten. About a quarter of those were measured as diffusivities, which we multiplied by our own heat capacities. For 19 oxide and nitride films the median was 0.8 too, but that range was 0.5 to 1.6, and it predicted the changes between one laboratory's films no better than assuming none. In–Zn and In–Ga–Zn oxides read 0.45 to 0.75, and no oxide of Hf or Zr could be checked. Other temperatures are nearly unchecked, and the cold values can be much lower still, as Si₃N₄'s was at 100 K.", "numerical_tests": "In tests on three to fourteen oxide cells each, other k-points, a higher cutoff or HSE06 moved the value at 300 K by under 2%. Twice the atoms moved Al₂O₃'s by 2%, and SiO₂'s by −1 ± 8%. VASP's force constants, with our own sum, agreed within 3% in two cells.", "cautions": ["Some of these results are doubtful; see the notes after them."], "at_300_k_w_per_m_k": 0.93, "its_standard_error_over_the_cells": 0.02, "by_cell_at_300_k_w_per_m_k": {"1": 0.868, "2": 0.972, "3": 0.907, "4": 0.9, "5": 0.934, "6": 0.995}, "thermal_diffusivity_at_300_k_mm2_per_s": 0.511, "by_temperature_w_per_m_k": {"100 K": 0.438, "150 K": 0.625, "200 K": 0.759, "250 K": 0.856, "300 K": 0.93, "400 K": 1.03, "500 K": 1.09, "600 K": 1.13}, "notes_on_the_results": {"cautions": ["In cell 5, some interpolated modes away from Γ are imaginary, and are left out."]}}, "minimum_thermal_conductivity": {"method": "Cahill and Pohl's formula, for comparison, with the speeds of sound from Voigt's averages of VASP's r²SCAN+rVV10 elastic constants. For those a learned potential proposed how the ions follow a strain.", "known_error": "For about 75 oxides and nitrides, the value at 300 K was a median 1.0 times the measured one, and 0.7 to 1.6 for eight in ten. Such cells' Young's moduli average about a fifth under the measured ones, so the speeds are probably a tenth low.", "longitudinal_and_transverse_speeds_km_per_s": [6.04, 3.59], "at_300_k_w_per_m_k": 1.1, "at_high_temperature_w_per_m_k": 1.3}, "thermodynamics": {"method": "Our harmonic sums over the same r²SCAN+rVV10 modes of our DFT code, at constant volume.", "known_error": "They weren't checked against measurements. They leave out anharmonicity, expansion, the glass transition and the configurational entropy.", "heat_capacity_j_per_g_k": {"100 K": 0.261, "150 K": 0.419, "200 K": 0.552, "250 K": 0.664, "300 K": 0.756, "400 K": 0.895, "500 K": 0.986, "600 K": 1.05}, "vibrational_entropy_at_300_k_j_per_k_and_mole_of_atoms": 14.2, "zero_point_energy_mev_per_atom": 99.4}, "vibrations": {"method": "Our sums over the same harmonic r²SCAN+rVV10 modes and Allen–Feldman diffusivities of our DFT code, with the cells pooled. A participation ratio is 1 where all atoms share a mode's energy equally.", "known_error": "They weren't checked against measurements. In four cells of various glasses, VASP's wavenumbers agreed within about 5 cm⁻¹ (root mean square). So small a cell describes the lowest band poorly, and overstates a localised mode's participation ratio.", "columns": ["per cent of the modes", "their mean diffusivity in mm²/s", "per cent of the conductivity at 300 K", "their mean participation ratio at Γ", "per cent of the infrared intensity at Γ, by the Born charges of every cell"], "by_wavenumber_per_cm": {"0 to 100": [5.2, 0.918, 15.2, 0.46, 0.2], "100 to 200": [12.0, 0.727, 26.6, 0.49, 0.8], "200 to 300": [12.8, 0.593, 21.6, 0.48, 2.2], "300 to 400": [13.4, 0.46, 15.7, 0.48, 5.7], "400 to 500": [10.9, 0.337, 8.2, 0.45, 8.9], "500 to 600": [7.4, 0.303, 4.2, 0.35, 6.0], "600 to 700": [6.9, 0.345, 3.6, 0.33, 7.2], "700 to 800": [7.8, 0.262, 2.5, 0.28, 9.2], "800 to 900": [5.6, 0.165, 0.9, 0.19, 9.6], "900 to 1000": [3.5, 0.084, 0.2, 0.08, 10.4], "1000 to 1100": [7.2, 0.167, 0.6, 0.16, 23.8], "1100 to 1200": [5.8, 0.271, 0.6, 0.15, 13.5], "1200 to 1300": [1.5, 0.193, 0.1, 0.07, 2.5]}}, "dielectric_response": {"method": "Perturbation theory in r²SCAN+rVV10 by our DFT code, on a shifted 2×2×2 mesh, with the ions' part from the harmonic modes at Γ. One soft mode can dominate that part in a cell, so these are medians over every cell.", "known_error": "These weren't themselves checked against measurements. In 356 oxide cells both constants were a median 2% above those of a method in VASP, whose static constant erred by about 25% against measured oxides. That one was 1.6 to 1.8 times too high for five of nine films with much La or Zr, and only 0.4 to 0.6 of the four highest measured constants, those of Nb₂O₅, SrTa₂O₆, LaLuO₃ and a bismuth borate.", "electronic_dielectric_constant": 2.28, "static_dielectric_constant": 4.93, "mean_born_charges_e": {"Al": 2.65, "O": -1.64, "Si": 3.14}}, "run_times": ["r²SCAN+rVV10 relaxation, perturbation theory with a field and Allen–Feldman sums in our DFT code, 6 runs (98 to 103 atoms): 357 to 488 s each on 16 vCPUs (AMD EPYC)."]}